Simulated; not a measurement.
{"formula": "BiP4O12", "space_group": "C2/c", "property": "effective masses", "method": {"name": "r²SCAN without spin–orbit coupling or phonons, as the bare bands' conductivity masses, averaged over each edge's carriers at 300 K", "program": "The DFT code and BoltzTraP2 26.3.1", "known_error": "We have no test on magnets or on bands as narrow as its electrons' and holes', whose masses depend strongly on the functional, and whose real carriers often hop as small polarons."}, "notes": ["A carrier's mass is the harmonic mean over directions.", "The distance to the next band is the least at one k-point, among the states within 0.1 eV of the edge.", "The moments are held in their order, which a real crystal may have lost at 300 K. Another order, even of nearly the same energy, can halve or double a heavy mass.", "Values are capped at 50 mₑ. A heavier mass is only rough, and the interpolation's noise can make it far too light.", "The remaining notes are on the crystal's structure and ground state.", "r²SCAN can choose the wrong magnetic order, or give one to a crystal that really has none."], "caution": "Some of these results are doubtful; see the notes after them.", "structure": {"cell": {"a": 16.011, "b": 7.117, "c": 9.341, "beta": 124.94}, "sites": [["Bi", "4e", 0, 0.2095, 0.25], ["P", "8f", 0.1399, 0.4725, 0.1224], ["P", "8f", 0.1452, 0.1319, 0.6901], ["O", "8f", 0.0647, 0.4871, 0.4332], ["O", "8f", 0.0617, 0.0576, 0.6989], ["O", "8f", 0.1234, 0.3037, 0.1996], ["O", "8f", 0.1373, 0.1111, 0.5223], ["O", "8f", 0.1569, 0.3501, 0.7403], ["O", "8f", 0.2487, 0.4491, 0.1534]], "relaxed_in": "r²SCAN", "starting_structure": "a calculated one from the Materials Project"}, "values": {"electron_mass_mₑ": 19, "electron_masses_by_direction_mₑ": {"at 9° from c": 9.5, "along b": 36, "at 9° from the normal to the bc plane": 37}, "electron_density_of_states_mass_mₑ": 8.5, "effective_density_of_conduction_states_at_300_K_per_cm3": 6.2e+20, "distance_to_the_next_conduction_band_of_its_spin_eV": 0.0, "hole_mass_mₑ": 13, "hole_masses_by_direction_mₑ": {"along b": 8.6, "along c": 9.3, "normal to the bc plane": "over 50"}, "hole_density_of_states_mass_mₑ": 6.2, "effective_density_of_valence_states_at_300_K_per_cm3": 3.9e+20, "distance_to_the_next_valence_band_of_its_spin_eV": 0.0}, "ground_state": {"method": "r²SCAN", "program": "dft", "energy_above_hull_meV_per_atom": 58, "magnetic_order": "antiferromagnetic"}, "notes_on_the_results": {"notes": ["Holes: 8.62 mₑ along b, 9.34 along c and 62 normal to the bc plane, with a harmonic mean of 12.5. Their density-of-states mass, with all bands and valleys, is 6.20 mₑ. At the edge's own wavevector, the next band of its spin lies 0.12 eV lower. Among the states within 0.1 eV of the edge, that vertical distance falls to zero.", "The gap of these bands, 0.21 eV, is well under HSE06's, 0.81, so their edges may be other states than the real ones, or have other shapes.", "The magnetic cell is twice as large as the crystal's primitive cell. That folds the bands, so the next band can be the same one, brought from another wavevector.", "The interpolation failed our checks on a uniform k-mesh of 72 points, so these masses are from one of 180, with any finer points near the band edges.", "The remaining notes are on the crystal's structure and ground state.", "Learned potentials relaxed some other structures of this formula and put them higher, and DFT didn't calculate them, so one may still be lower.", "Each spin is spread over several atoms or lies between them. The spin density's absolute value adds up to 1.03 μB per formula unit, and the moments within atomic spheres, without their signs, to 0.68. The state that counts as parallel spins has a net moment of 1.00 μB per formula unit.", "The ground state's band edges weren't searched for again with spin–orbit coupling, so its gap with that may be too wide.", "In r²SCAN, a gap as narrow as this crystal's is often half the real one, or less.", "By the formula's charges, its Bi has a partly filled s shell, so in the real crystal those ions may split into two valences, and have no moments. In our tests the lowest forms of BaBiO₃, SrBiO₃ and BiO₂ had two Bi sites and no moments."]}, "run_times": {"this_property": ["r²SCAN single point with band energies, 14 runs (68 atoms, 48 k-points, spin-polarised): from 88 s (bands at 56 k-points) to 9.9 min (bands at 160 k-points) on 16 vCPUs (Intel Xeon), summing to 74 min.", "BoltzTraP2, band interpolation and Boltzmann transport, 2 runs (68 atoms, 12 bands): 3 s (101 irreducible k-points) and 5 s (486 irreducible k-points) on 16 vCPUs (AMD EPYC).", "Together these used 20 vCPU-hours."]}}